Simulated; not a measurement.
{"formula": "La2MnRh4Ge3", "space_group": "P-4m2", "property": "magnetic moments under pressure", "method": {"name": "r²SCAN, from cells of slightly less and more volume with the shape and atoms relaxed, at 0 K", "program": "dft", "known_error": "In our tests of r²SCAN on three strongly magnetic metals, the net moment's fall with pressure was within 12% of the measured one in two of them, but three times too small in YFe₂, and in 29 crystals whose d ln m/d ln V was 1 or more, another meta-GGA found no magnetic order in half, and typically differed by a factor of two in the rest."}, "notes": ["The remaining notes are on the crystal's structure and ground state.", "r²SCAN can give a metal moments that are too large, or that the real one lacks, and can choose the wrong order."], "structure": {"cell": {"a": 4.224, "c": 10.419}, "sites": [["La", "2g", 0, 0.5, 0.2504], ["Mn", "1a", 0, 0, 0], ["Rh", "1c", 0.5, 0.5, 0.5], ["Rh", "1d", 0, 0, 0.5], ["Rh", "2g", 0, 0.5, 0.8672], ["Ge", "1b", 0.5, 0.5, 0], ["Ge", "2g", 0, 0.5, 0.6264]], "relaxed_in": "r²SCAN", "starting_structure": "a calculated one from the Alexandria database"}, "values": {"log_moment_slope_with_log_volume": 0.51, "hydrostatic_bulk_modulus_GPa": 133}, "ground_state": {"method": "r²SCAN", "program": "dft", "energy_above_hull_meV_per_atom": 0, "magnetic_order": "antiferromagnetic"}, "notes_on_the_results": {"notes": ["With 2% less and more volume (steps of 0.02 in ln V), and the shape and atoms relaxed, in the same magnetic order, the pressure changes by +2.79 and −2.54 GPa, which is a bulk modulus of 133 GPa. Each 1% of volume changes a by 0.33% and c by 0.34%.", "The integral of the spin density's size, which is 0.49 μB per atom, changes by −1.04% when squeezed and by +0.99% when stretched, so d ln m/d ln V is 0.51."]}, "run_times": {"this_property": ["r²SCAN relaxation in a fixed cell, 5 runs (20 atoms, 243 k-points, spin-polarised): from 44 s (1 step) to 2.7 min (4 steps) on 16 vCPUs (Intel Xeon), summing to 8.8 min."]}}